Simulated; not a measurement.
{"formula": "Ni3Mo2O8(TeO3)", "space_group": "C2/m", "property": "altermagnetism and spin splitting", "method": {"name": "r²SCAN+U (U = 2.4 eV on Ni and 2.7 eV on Mo)", "program": "dft", "known_error": "Its classing of a given order agreed with a second analysis for all 137 antiferromagnets in our tests, so it is as sure as the calculated order and structure."}, "notes": ["The values leave out spin–orbit coupling.", "The remaining notes are on the crystal's structure and ground state.", "In our tests on oxides of divalent Mn or Ni, the gap in r²SCAN with a U was mostly too narrow, by up to 1.8 eV.", "r²SCAN+U can choose the wrong magnetic order, or give one to a crystal that really has none."], "structure": {"cell": {"a": 9.581, "b": 8.772, "c": 10.097, "beta": 103.41}, "sites": [["Ni", "4i", 0.2391, 0, 0.8901], ["Ni", "8j", 0.2379, 0.1755, 0.6322], ["Mo", "4g", 0, 0.2856, 0], ["Mo", "4i", 0.4667, 0, 0.2628], ["Te", "4i", 0.0841, 0, 0.3154], ["O", "4i", 0.1191, 0, 0.692], ["O", "4i", 0.3682, 0, 0.6052], ["O", "4i", 0.3943, 0, 0.0642], ["O", "8j", 0.1157, 0.1633, 0.9429], ["O", "8j", 0.1195, 0.3461, 0.1698], ["O", "8j", 0.1269, 0.3436, 0.6969], ["O", "8j", 0.1349, 0.1657, 0.4325]], "relaxed_in": "r²SCAN+U (U = 2.4 eV on Ni and 2.7 eV on Mo)", "starting_structure": "a measured one from the Crystallography Open Database"}, "values": {"is_altermagnet": false, "largest_spin_moment_within_a_sphere_μB": 1.7, "best_other_order_less_best_altermagnet_meV_per_magnetic_atom": -2.3}, "ground_state": {"method": "r²SCAN+U", "program": "dft", "energy_above_hull_meV_per_atom": 0, "magnetic_order": "antiferromagnetic"}, "notes_on_the_results": {"notes": ["In the calculated order, spins are parallel out to 3.08 Å, and opposed in all of the Ni2–Ni2 pairs at 4.72 Å and in all of the Ni1–Ni1 pairs at 4.90 Å. An element's sites are numbered as they come in the structure. The real crystal's pattern can be another.", "It isn't an altermagnet, since a translation takes one spin's atoms to the other's, which makes the two spins' bands the same at every k-point. Of the orders that were searched, the best altermagnet lies 2.3 meV per Ni higher. That compares the best order of each sort on the structure and k-points of the search's rougher runs, and so leaves out what each gains by relaxing."]}}